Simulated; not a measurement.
{"formula": "Na3Li3MnI8", "space_group": "R-3m", "property": "magnetic ground state among collinear orders", "method": {"name": "r²SCAN+U+rVV10 (U = 1.7 eV on Mn)", "program": "dft", "known_error": "On oxides and halides with a U in our tests, it told rightly whether a magnet has a net moment or is an antiferromagnet in 158 of 184, missed measured ordered moments by 0.3 μB on average, and gave an order to 10 of 11 that really have none. Its competing phases and elements may have used any of our builds. Put on one zero, their energies agreed within 0.13 meV per atom in nine of ten, but about one magnetic run in fifty ended in another state."}, "notes": ["The moments are spins alone, and a site's is that within a sphere whose radius is about 0.4 of its atom's shortest bond.", "The values with spin–orbit coupling rest on a further run, with no atom moved and the spins started along c. All the others leave it out.", "In our tests on five chlorides and bromides, the gap in r²SCAN with a U was up to 1.5 eV too narrow."], "caution": "Some of these results are doubtful; see the notes after them.", "structure": {"cell": {"a": 8.604, "c": 21.715}, "sites": [["Na", "9d", 0.5, 0, 0.5], ["Li", "9e", 0.5, 0, 0], ["Mn", "3a", 0, 0, 0], ["I", "6c", 0, 0, 0.2558], ["I", "18h", 0.164, 0.836, 0.0761]], "relaxed_in": "r²SCAN+U+rVV10 (U = 1.7 eV on Mn)", "starting_structure": "a calculated one from the Alexandria database"}, "values": {"magnetic_order": "antiferromagnetic", "kind_of_order_is_decided_in_this_method": true, "net_moment_μB_per_formula_unit": 0.0, "site_moments_μB": {"Mn": [4.65, -4.65]}, "with_spin_orbit": {"sizes_of_spin_moments_μB": {"Mn": 4.65}}, "without_it_on_the_same_k_points": {"sizes_of_spin_moments_μB": {"Mn": 4.65}}, "list_of_orders": [{"order": "the ground state's order (spins opposed in 2/3 of the Mn–Mn pairs at 8.60 Å and 2/3 at 8.78 Å)", "energy_meV_per_magnetic_atom": -1.0}, {"order": "spins opposed in 2/3 of the Mn–Mn pairs at 8.60 Å and 1/3 at 8.78 Å", "energy_meV_per_magnetic_atom": -0.8}, {"order": "spins opposed in none of the Mn–Mn pairs at 8.60 Å and all at 8.78 Å", "energy_meV_per_magnetic_atom": -0.5}, {"order": "parallel spins", "energy_meV_per_magnetic_atom": 0}]}, "ground_state": {"method": "r²SCAN+U+rVV10", "program": "dft", "energy_above_hull_meV_per_atom": 9}, "notes_on_the_results": {"notes": ["By their coarse meshes of k-points, the list's energies can be several meV off.", "Spins are opposed in 2/3 of the Mn–Mn pairs at 8.60 Å and in 2/3 at 8.78 Å. The spins form alternating (012) layers, 6.1 Å apart. With its spins parallel, the net moment is 5.00 μB per formula unit, which counts the spin outside the spheres too. The spins lie 8.6 Å or more apart and hardly couple, so they would be paramagnetic at all but the lowest temperatures.", "This is the lowest state found from four collinear starts. The list's distances and energies, per Mn, are from rougher runs with fewer k-points, on the structure relaxed from parallel spins. With the full k-points, and relaxed only where that promised a gain, this state lies 1.0 meV per Mn below parallel spins. Relaxing this order promised next to no gain, so its structure is the one to which the parallel start relaxed."]}}